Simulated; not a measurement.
{"formula": "Na2EuSiO4", "space_group": "I-42m", "property": "refractive index and optical absorption", "method": {"name": "r²SCAN by independent particles, moved to HSE06's gap, without excitons, local fields, phonons or spin–orbit coupling", "program": "dft", "known_error": "We have no test on magnets, and in our tests on 54 other crystals with direct gaps over 1.2 eV, it missed the refractive index measured below the gap by 3% on average."}, "notes": ["The onsets share the error of HSE06's gap. In our tests on three rock-salt chalcogenides of divalent europium, HSE06's gap was 1 to 1.5 eV narrower than the measured one, and we have no test on its other compounds.", "The remaining notes are on the crystal's structure and ground state.", "r²SCAN can make the volume of a compound of divalent Eu 5% too small.", "r²SCAN puts europium's filled 4f states too high, so the real gap may be much wider than r²SCAN's.", "r²SCAN can choose the wrong magnetic order, or give one to a crystal that really has none."], "caution": "Some of these results are doubtful; see the notes after them.", "structure": {"cell": {"a": 5.656, "c": 6.497}, "sites": [["Na", "4d", 0, 0.5, 0.25], ["Eu", "2a", 0, 0, 0], ["Si", "2b", 0, 0, 0.5], ["O", "8i", 0.1695, 0.1695, 0.3565]], "relaxed_in": "r²SCAN", "starting_structure": "a calculated one from the Open Quantum Materials Database"}, "values": {"refractive_index_at_long_wavelengths": 1.67, "electronic_permittivity": 2.8, "refractive_index_at_589_nm": 1.7, "refractive_index_at_589_nm_by_polarisation": {"across c": 1.69, "along c": 1.72}, "birefringence_at_long_wavelengths": 0.038, "birefringence_at_589_nm": 0.038, "abbe_number": 34, "onset_of_direct_absorption_at_1_per_μm_eV": 3.89, "onset_above_band_gap_eV": 1.05, "onset_of_direct_absorption_at_10_per_μm_eV": 4.18, "direct_absorption_at_589_nm_per_μm": 0, "efficiency_of_an_ideal_solar_cell_0.5_μm_thick_by_direct_absorption_percent": 0.9}, "ground_state": {"method": "r²SCAN", "program": "dft", "energy_above_hull_meV_per_atom": 63, "magnetic_order": "ferromagnetic"}, "notes_on_the_results": {"notes": ["Every transition is moved up by 2.19 eV, which makes the least direct gap 2.95 eV, as in HSE06. The band gap in HSE06 is 2.85 eV, and without phonons nothing is absorbed between the two.", "The transition across r²SCAN's least direct gap, at Γ, is forbidden or nearly so: its Kane energy 2|p|²/m is under 0.01 eV. No transition at that point up to 3.0 eV higher has a mean Kane energy of 1 eV.", "Direct absorption that is under 1 per μm, but can still matter in a thick piece, begins at the least direct gap of 2.95 eV.", "The polarisations' onsets lie close together: their spread, from where one reaches 1 per μm to where all do, is 0.04 eV.", "Up to 10 eV, the mean ε₂, smoothed by 0.1 eV, has peaks of 1.0 at 4.3 eV, 0.84 at 5.7 eV and 0.30 at 6.9 eV.", "Sunlight (AM1.5G) offers 2.8 mA/cm² above the band gap of 2.85 eV, of which a film 500 nm thick on a mirror, with no reflection at its front, absorbs 0.4 by direct transitions. With only the radiative loss of a perfect absorber with that gap, a film's efficiency would be 0.9%. That is as uncertain as the absorption near the edge.", "The shift exceeds the gap that it corrects, so the strength of the absorption near the edge is uncertain. Where that absorption is strong, the index is uncertain too, even at long wavelengths. In a magnet one shift for all transitions is crude, and those within an ion's own shell, which colour many such crystals, are missing. r²SCAN misplaces the f levels of Eu, so the transitions from or to them are unreliable."]}, "run_times": {"this_property": ["HSE06 single point (8 atoms, 4×4×4 k-mesh, spin-polarised): 12 s on 16 vCPUs (Intel Xeon).", "r²SCAN single point with independent-particle optics (8 atoms, 8×8×8 k-mesh, 71 bands, k·p interpolation between the k-points, spin-polarised): 1.9 min on 4 vCPUs (Intel Xeon).", "r²SCAN single point with independent-particle optics (8 atoms, 8×8×8 k-mesh, 1 k-point for the optics, 23 empty bands, spin-polarised): 80 s on 4 vCPUs (Intel Xeon).", "Together these used 16 vCPU-minutes."]}}